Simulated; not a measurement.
{"formula": "Nb2V4C3P3", "space_group": "C2/c", "property": "orbital make-up of the electronic states", "method": {"name": "r²SCAN, with Löwdin's projections of the states", "program": "our DFT code", "known_error": "In our tests on 61 crystals, our DFT code and VASP agreed within 0.05 eV on a centre and 1 point on a share nine times in ten, but another choice of orbitals often changes a share by 10 to 60% of itself, and typically moves a centre by 0.1 eV, or by 0.3 for an early metal's d and 0.7 for a metal's p."}, "notes": ["Our DFT code projects the states on free atoms' orbitals, made orthogonal by Löwdin's method, and our own script averages over energy, so counts and shares are approximate.", "A shell's centre is the mean energy of the middle 80% of its filled states, over all its element's atoms, and its marks are the means around their 10% and 90% points. Its count includes its share of the bonds, so a formally empty shell has one too.", "Energies are from the Fermi level, and states are counted down to −17 eV. A shell may have gaps between its marks, so its centre is a mean and needn't be a level. Weight in a distant band can pull a mark far out, and the centre too.", "Densities of states are of both spins, and are converged to about 5%, except beside narrow peaks and in dips. Those at the Fermi level are averaged over about 0.1 eV, so beside a steep edge they take in its tail.", "The rest of the states lies in shells that aren't named, such as most elements' outer s, or in no orbital, as between the atoms. Most metals' empty p shells aren't projected on, so their neighbours' counts and shares take in part of that weight."], "values": {"filled_shells": {"Nb 4d": {"electrons_per_atom": 4.2, "centre_eV": null, "lower_mark_eV": null, "upper_mark_eV": -1.1}, "V 3d": {"electrons_per_atom": 3.9, "centre_eV": -3.06, "lower_mark_eV": -7.1, "upper_mark_eV": -0.6}, "C 2p": {"electrons_per_atom": 3.3, "centre_eV": -4.66, "lower_mark_eV": -6.4, "upper_mark_eV": -3.1}, "P 3p": {"electrons_per_atom": 3.6, "centre_eV": -4.38, "lower_mark_eV": -6.9, "upper_mark_eV": -1.8}}, "states_at_the_fermi_level_per_eV_per_atom": 0.43, "mean_states_per_eV_per_atom_in_ranges_from_the_fermi_level": {"−1.5 to 0 eV": 0.37, "−0.3 to 0 eV": 0.4, "0 to 0.3 eV": 0.49, "0 to 1.5 eV": 0.82}, "shares_at_the_fermi_level_percent": {"V 3d": 71, "Nb 4d": 15, "P 3p": 6, "C 2p": 4, "the rest": 4}, "states_at_the_fermi_level_per_eV_per_atom_of_its_element": {"Nb 4d": 0.38, "V 3d": 0.92, "C 2p": 0.077, "P 3p": 0.11}}, "structure": {"cell": {"a": 9.454, "b": 5.456, "c": 11.548, "beta": 105.78}, "sites": [["Nb", "8f", 0.0496, 0.0835, 0.8969], ["V", "8f", 0.1156, 0.4193, 0.0961], ["V", "8f", 0.2168, 0.4152, 0.4038], ["C", "4c", 0.25, 0.25, 0], ["C", "8f", 0.0858, 0.2579, 0.5], ["P", "4e", 0, 0.5617, 0.25], ["P", "8f", 0.1777, 0.0945, 0.2502]], "relaxed_in": "r²SCAN", "starting_structure": "a calculated one from the Open Quantum Materials Database"}, "ground_state": {"method": "r²SCAN", "program": "our DFT code", "energy_above_hull_meV_per_atom": 48, "magnetic_order": "none"}, "notes_on_the_results": {"notes": ["Part of Nb 4d lies far down, among the s bands, which pull its lower mark down to −9.9 eV, and can pull its centre too, which comes out at −4.17 eV, so neither is given as a value.", "Within 1.5 eV of the Fermi level the density of states, per eV and atom and averaged over about 0.1 eV, is highest (1.09) at +1.00 eV. Within 1.5 eV of the Fermi level it is lowest (0.23) at −0.80 eV."]}, "run_times": {"this_property": ["Our DFT code, r²SCAN single point with density of states (24 atoms, 256 k-points, 1,350-point k-mesh for the density of states): 2.6 min on 16 vCPUs (Intel Xeon)."]}}